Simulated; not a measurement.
{"formula": "PdCu", "space_group": "Pm-3m", "property": "optical response and colour of a metal", "method": {"name": "r²SCAN", "program": "dft", "known_error": "In our tests on 21 metals, its reflectance near 633 nm missed the measured one by 4 percentage points in the median, but by 19 to 28 in copper, TiN and AuAl₂, and in an earlier test by 38 in VN."}, "notes": ["The spectrum is that of independent particles, without local fields or spin–orbit coupling. The free electrons' damping isn't calculated, but taken as 0.1 eV. The transitions between bands are smeared by 0.1 eV, and their lifetimes, which would smooth peaks and dips, are left out.", "A reflectance is a flat surface's at normal incidence, and the colour is that of its mirror reflection in daylight. They and ε are means over polarisations. The film is free-standing and has that mean ε, and the sunlight is AM1.5G. The sphere is far smaller than the wavelength, and a value for a range is a mean over photon energy.", "r²SCAN puts the filled d bands of Cu too high, so any transitions from them begin too low, in a true metal by some tenths of an eV.", "The lowest plasmon is taken as the first energy at which ε₁ rises through zero with an ε₂ under 2, or under 5 if that zero is sharp."], "caution": "The crystal's structure or ground state is in some doubt; see the notes after the results.", "values": {"unscreened_plasma_energy_of_free_electrons_eV": 6.04, "lowest_plasmon_eV": null, "interband_onset_eV": null, "reflectance_percent": {"450 nm": 57, "550 nm": 60, "633 nm": 62, "650 nm": 63}, "permittivity_at_633_nm": {"ε1": -7.8, "ε2": 20}, "interband_ε2": {"0.5 eV": 23, "0.75 eV": 28, "1 eV": 22, "1.25 eV": 18, "1.5 eV": 24, "2 eV": 19, "3 eV": 9.7, "5 eV": 5.6}, "plasmonic_quality_−ε1/ε2_at_633_nm": 0.39, "colour_CIELAB": {"L*": 82, "a*": 1, "b*": 3, "C*": 3}, "sunlight_absorbed_by_an_opaque_piece_percent": 36, "daylight_through_a_10_nm_film_percent": 25, "absorption_of_a_small_sphere_in_water_um2_per_um3": {"400 to 700 nm": 19, "700 to 1350 nm": 5.6}, "mean_interband_ε2_from_800_to_2500_nm": 23}, "structure": {"cell": {"a": 2.98}, "sites": [["Pd", "1a", 0, 0, 0], ["Cu", "1b", 0.5, 0.5, 0.5]], "relaxed_in": "r²SCAN", "starting_structure": "a measured one from the Crystallography Open Database"}, "ground_state": {"method": "r²SCAN", "program": "dft", "energy_above_hull_meV_per_atom": 0, "magnetic_order": "none"}, "notes_on_the_results": {"notes": ["The mean ε₁ first rises through zero at 7.32 eV, but with an ε₂ of 2.2 that is too damped to count as a plasmon. With such a loss a zero counts only if its width is under a fifth of its energy, and this one's is 2.39 eV. The mean ε has no plasmon up to 24 eV.", "Up to 8 eV, the mean ε₂ of the transitions between bands has local peaks of 28 at 0.8 eV and 25 at 1.6 eV. It is already over 1 at 0.3 eV, the lowest energy that is looked at, so no onset is given.", "The absorption of a small sphere of it in water has no strong, clear peak between 0.5 and 5 eV, but rises to 77 μm² per μm³ by 5 eV. The sphere's plasmon needs ε₁ near −3.5 and a small ε₂.", "The remaining notes are on the crystal's structure and ground state.", "Learned potentials relaxed some other structures of this formula and put them higher, and DFT didn't calculate them, so one may still be lower."]}, "run_times": {"this_property": ["r²SCAN single point with independent-particle optics (2 atoms, 2,000 k-points, 15 empty bands): 25 s on 4 vCPUs (AMD EPYC)."]}}